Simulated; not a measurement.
{"formula": "Na2LiSc3Se6", "space_group": "C2/m", "property": "electric field gradients and quadrupole couplings", "method": {"name": "r²SCAN", "program": "dft", "known_error": "In our tests on 74 crystals, 83 quadrupole couplings of various elements lay typically 10% from the measured ones, and within 25% four times in five, though small ones can be far off."}, "notes": ["The gradients are for atoms at rest. Vzz is the tensor's principal value of largest size. A coupling is the size of eQVzz/h, for the isotope's tabulated quadrupole moment Q (Stone, IAEA, INDC(NDS)-0833, 2021). A site's number counts its element's sites in the structure's order.", "The remaining notes are on the crystal's structure and ground state.", "The gap in r²SCAN is typically 20 to 30% too narrow, by our tests."], "caution": "Some of these results are doubtful; see the notes after them.", "values": {"sites": {"Na": {"Vzz_1e21_V_per_m2": -0.152, "asymmetry": 0.04, "Vzz_axis": "at 51° to its shortest bond (to Se)", "isotope": "23Na", "quadrupole_coupling_size_MHz": 0.382, "highest_NQR_line_MHz": 0.191}, "Li": {"Vzz_1e21_V_per_m2": -0.018, "asymmetry": 0.17, "isotope": "7Li", "quadrupole_coupling_size_MHz": 0.018, "highest_NQR_line_MHz": 0.009}, "Sc1": {"Vzz_1e21_V_per_m2": 0.82, "asymmetry": 0.29, "isotope": "45Sc", "quadrupole_coupling_size_MHz": 4.38, "highest_NQR_line_MHz": 0.931}, "Sc2": {"Vzz_1e21_V_per_m2": -0.41, "asymmetry": 0.2, "isotope": "45Sc", "quadrupole_coupling_size_MHz": 2.19, "highest_NQR_line_MHz": 0.467}, "Se1": {"Vzz_1e21_V_per_m2": 1.58, "asymmetry": 0.86}, "Se2": {"Vzz_1e21_V_per_m2": 1.51, "asymmetry": 0.58}}}, "structure": {"cell": {"a": 6.772, "b": 11.729, "c": 7.097, "beta": 108.53}, "sites": [["Na", "4g", 0, 0.3336, 0], ["Li", "2a", 0, 0, 0], ["Sc", "2d", 0, 0.5, 0.5], ["Sc", "4h", 0, 0.167, 0.5], ["Se", "4i", 0.2368, 0, 0.7261], ["Se", "8j", 0.2443, 0.3358, 0.7255]], "relaxed_in": "r²SCAN", "starting_structure": "a calculated one from the Alexandria database"}, "ground_state": {"method": "r²SCAN", "program": "dft", "energy_above_hull_meV_per_atom": 8, "magnetic_order": "none"}, "notes_on_the_results": {"notes": ["Where the asymmetry is near 1, Vzz's sign and axis say little."]}, "run_times": {"this_property": ["r²SCAN single point with electric field gradients (12 atoms, 160 k-points): 74 s on 4 vCPUs (Intel Xeon)."]}}